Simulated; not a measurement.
{"formula": "SnSeS", "space_group": "Pmn2_1", "property": "effective masses", "method": {"name": "r²SCAN+rVV10 without spin–orbit coupling or phonons, as the bare bands' conductivity masses, averaged over each edge's carriers at 300 K", "program": "The DFT code and BoltzTraP2 26.3.1", "known_error": "In our tests against HSE06 with spin–orbit coupling, r²SCAN's mean masses were 8% off for the electrons of 12 semiconductors and 13% off for the holes of nine, which were mostly too light."}, "notes": ["The layers lie in the ab plane.", "A carrier's mass is the harmonic mean over directions.", "The distance to the next band is the least at one k-point, among the states within 0.1 eV of the edge.", "Spin–orbit coupling on its heavy atoms can change the masses markedly.", "Coordinates of k are in the reciprocal axes of the conventional cell."], "caution": "The crystal's structure or ground state is in some doubt; see the notes after the results.", "values": {"electron_mass_mₑ": 0.39, "electron_masses_by_direction_mₑ": {"along b": 0.31, "along a": 0.41, "along c": 0.51}, "electron_mass_within_layers_mₑ": 0.35, "electron_density_of_states_mass_mₑ": 0.65, "effective_density_of_conduction_states_at_300_K_per_cm3": 1.3e+19, "conduction_bottom_at": "zone-boundary point k = (0.5, 0.5, 0)", "distance_to_the_next_conduction_band_eV": 0.0, "hole_mass_mₑ": 0.56, "hole_masses_by_direction_mₑ": {"along a": 0.21, "along c": 1.6, "along b": 15}, "hole_mass_within_layers_mₑ": 0.42, "hole_density_of_states_mass_mₑ": 1.7, "effective_density_of_valence_states_at_300_K_per_cm3": 5.7e+19, "valence_top_at": "zone-boundary point k = (0, 0.5, 0)", "distance_to_the_next_valence_band_eV": 0.11}, "structure": {"cell": {"a": 3.745, "b": 6.474, "c": 12.302}, "sites": [["Sn", "2a", 0, 0.0895, 0], ["Sn", "2a", 0, 0.4105, 0.4983], ["Se", "2a", 0, 0.0753, 0.3692], ["Se", "2a", 0, 0.7428, 0.6299], ["S", "2a", 0, 0.4205, 0.8821], ["S", "2a", 0, 0.7558, 0.1158]], "relaxed_in": "r²SCAN+rVV10", "starting_structure": "a calculated one from the Open Quantum Materials Database"}, "ground_state": {"method": "r²SCAN+rVV10", "program": "dft", "energy_above_hull_meV_per_atom": 8, "magnetic_order": "none"}, "notes_on_the_results": {"notes": ["The remaining notes are on the crystal's structure and ground state.", "The crystal's relaxation moved far from the starting structure.", "At its size, the gap in r²SCAN+rVV10 is typically 20 to 40% too narrow, by our tests, and can be under half the real one."]}, "run_times": {"this_property": ["r²SCAN+rVV10 single point with band energies, 6 runs (12 atoms, 80 k-points): from 17 s (bands at 45 k-points) to 50 s (bands at 320 k-points) on 16 vCPUs, summing to 3.3 min.", "r²SCAN+rVV10 single point with band energies (12 atoms, 80 k-points, bands at 2 k-points): 32 s on 4 vCPUs (Intel Xeon).", "BoltzTraP2, band interpolation and Boltzmann transport (12 atoms, 9 bands, 762 irreducible k-points): 20 s on 4 vCPUs (AMD EPYC).", "Together these used 56 vCPU-minutes."]}}